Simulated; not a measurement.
{"material": "V in Ti", "family": "solutes and basal stacking faults in ruthenium and titanium", "design": {"metal": "Ti", "solute": "V"}, "subject": "A solute's effect on the basal stacking fault I₂ of an hcp metal", "method": "The DFT code: r²SCAN with PAW at 420 eV and Gaussian smearing of 0.2 eV, extrapolated to none. Periodic stacks of six basal layers of four atoms, with and without the intrinsic fault I₂, have their atoms relaxed in a fixed cell, on a mesh of 17×17×6 k-points in Ru and 15×15×6 in Ti. A solute's volume comes from the stress in a crystal of 96 atoms, which the learned potential PET-OMat (for Ru) or PET-MAD (for Ti) relaxes first. V, Cr, Mn, Fe and Co are given a starting spin. If that potential finds that a rattle lowers any stack with the solute, all four start from its rattled minima, on a coarser mesh.", "check_against_measurements": {"summary": "No measured slope was found for any hcp metal, so the checks are on others. Five solutes' slopes in Cu and Ag were off by 60% of their size, and the ratio between two pure fcc metals' faults by about 30%. A sixth slope, of Mg in Al (Kritzinger 1967), whose measured change is within its own error, was missed by 36 mJ/m² for each at.%. The one hcp metal with a measured fault, Co, came out with the wrong sign (−75 mJ/m², against 27, Korner 1983), and so isn't offered.", "properties": {"slope of the stacking-fault energy": {"bar": "unchecked", "least_change_taken_as_resolved": "20 mJ/m² per at.%"}}}, "limits": "All is at 0 K. The solute takes the place of a metal atom and lies at random, so it doesn't gather at the fault, and whether it would dissolve or precipitate isn't tested. Each solute has six images of itself two bond lengths away in its layer, with their spins parallel, and the slope is that between 0 and 4.2 at.%. A solute with spin starts from one state in each cell, and no lower one is sought.", "values": [{"property": "volume that one dissolved atom adds", "value": -2.338, "unit": "Å³"}, {"property": "stacking-fault energy of the pure metal", "value": 349.498, "unit": "mJ/m²"}, {"property": "slope of the stacking-fault energy", "value": -14.156, "unit": "mJ/m² per at.%"}], "report": "Ti is hcp here, with a = 2.935 Å, c = 4.637 Å and a bulk modulus of 118 GPa.\nIn the grain, V (in place of one Ti, 12 neighbours at 2.85–2.92 Å and the next at 4.12, +1.7 µB) changes the volume by -2.34 Å³, or -14% of one Ti atom's. The learned potential PET-MAD relaxed that cell, and r²SCAN relaxed it further.\nAt 0 K, the intrinsic stacking fault of pure Ti costs 349.5 mJ/m². With V as a quarter of the first, second or third layer from the fault, it costs 240.7, 297.4 or 333.4. Their mean, 290.5, stands for a random solution of 4.2 at.%, at that solution's own volume, so each at.% changes the fault's energy by -14.16 mJ/m².\nV started with a spin, and keeps 1.7 µB with no fault, and 1.8, 1.8 and 1.7 µB with one.", "cells": [{"cell": "clean grain", "k_mesh": [5, 5, 4], "energy_eV": -240419.26746947475, "stress_GPa": [[-0.0823, -0.0, 0.0], [-0.0, -0.0823, 0.0], [0.0, 0.0, -0.0944]], "total_site_moment_bohr_magnetons": 0.0, "start_made_by": "the ideal lattice", "start_angstrom": {"symbols": ["Ti", "Ti", "Ti", "Ti", "Ti", "Ti", "Ti", "Ti", "Ti", "Ti", "Ti", "Ti", "Ti", "Ti", "Ti", "Ti", "Ti", "Ti", "Ti", "Ti", "Ti", "Ti", "Ti", "Ti", "Ti", "Ti", "Ti", "Ti", "Ti", "Ti", "Ti", "Ti", "Ti", "Ti", "Ti", "Ti", "Ti", "Ti", "Ti", "Ti", "Ti", "Ti", "Ti", "Ti", "Ti", "Ti", "Ti", "Ti", "Ti", "Ti", "Ti", "Ti", "Ti", "Ti", "Ti", "Ti", "Ti", "Ti", "Ti", "Ti", "Ti", "Ti", "Ti", "Ti", "Ti", "Ti", "Ti", "Ti", "Ti", "Ti", "Ti", "Ti", "Ti", "Ti", "Ti", "Ti", "Ti", "Ti", "Ti", "Ti", "Ti", "Ti", "Ti", "Ti", "Ti", "Ti", "Ti", "Ti", "Ti", "Ti", "Ti", "Ti", "Ti", "Ti", "Ti", "Ti"], "cell": [[11.7404, 0.0, 0.0], [-5.8702, 10.167485, 0.0], [0.0, 0.0, 13.9107]], "positions": [[0.0, 0.0, 0.0], [0.0, 1.694581, 2.31845], [0.0, 0.0, 4.6369], [0.0, 1.694581, 6.95535], [0.0, 0.0, 9.2738], [0.0, 1.694581, 11.59225], [-1.46755, 2.541871, 0.0], [-1.46755, 4.236452, 2.31845], [-1.46755, 2.541871, 4.6369], [-1.46755, 4.236452, 6.95535], [-1.46755, 2.541871, 9.2738], [-1.46755, 4.236452, 11.59225], [-2.9351, 5.083742, 0.0], [-2.9351, 6.778323, 2.31845], [-2.9351, 5.083742, 4.6369], [-2.9351, 6.778323, 6.95535], [-2.9351, 5.083742, 9.2738], [-2.9351, 6.778323, 11.59225], [-4.40265, 7.625613, 0.0], [-4.40265, 9.320194, 2.31845], [-4.40265, 7.625613, 4.6369], [-4.40265, 9.320194, 6.95535], [-4.40265, 7.625613, 9.2738], [-4.40265, 9.320194, 11.59225], [2.9351, 0.0, 0.0], [2.9351, 1.694581, 2.31845], [2.9351, 0.0, 4.6369], [2.9351, 1.694581, 6.95535], [2.9351, 0.0, 9.2738], [2.9351, 1.694581, 11.59225], [1.46755, 2.541871, 0.0], [1.46755, 4.236452, 2.31845], [1.46755, 2.541871, 4.6369], [1.46755, 4.236452, 6.95535], [1.46755, 2.541871, 9.2738], [1.46755, 4.236452, 11.59225], [0.0, 5.083742, 0.0], [0.0, 6.778323, 2.31845], [0.0, 5.083742, 4.6369], [0.0, 6.778323, 6.95535], [0.0, 5.083742, 9.2738], [0.0, 6.778323, 11.59225], [-1.46755, 7.625613, 0.0], [-1.46755, 9.320194, 2.31845], [-1.46755, 7.625613, 4.6369], [-1.46755, 9.320194, 6.95535], [-1.46755, 7.625613, 9.2738], [-1.46755, 9.320194, 11.59225], [5.8702, 0.0, 0.0], [5.8702, 1.694581, 2.31845], [5.8702, 0.0, 4.6369], [5.8702, 1.694581, 6.95535], [5.8702, 0.0, 9.2738], [5.8702, 1.694581, 11.59225], [4.40265, 2.541871, 0.0], [4.40265, 4.236452, 2.31845], [4.40265, 2.541871, 4.6369], [4.40265, 4.236452, 6.95535], [4.40265, 2.541871, 9.2738], [4.40265, 4.236452, 11.59225], [2.9351, 5.083742, 0.0], [2.9351, 6.778323, 2.31845], [2.9351, 5.083742, 4.6369], [2.9351, 6.778323, 6.95535], [2.9351, 5.083742, 9.2738], [2.9351, 6.778323, 11.59225], [1.46755, 7.625613, 0.0], [1.46755, 9.320194, 2.31845], [1.46755, 7.625613, 4.6369], [1.46755, 9.320194, 6.95535], [1.46755, 7.625613, 9.2738], [1.46755, 9.320194, 11.59225], [8.8053, 0.0, 0.0], [8.8053, 1.694581, 2.31845], [8.8053, 0.0, 4.6369], [8.8053, 1.694581, 6.95535], [8.8053, 0.0, 9.2738], [8.8053, 1.694581, 11.59225], [7.33775, 2.541871, 0.0], [7.33775, 4.236452, 2.31845], [7.33775, 2.541871, 4.6369], [7.33775, 4.236452, 6.95535], [7.33775, 2.541871, 9.2738], [7.33775, 4.236452, 11.59225], [5.8702, 5.083742, 0.0], [5.8702, 6.778323, 2.31845], [5.8702, 5.083742, 4.6369], [5.8702, 6.778323, 6.95535], [5.8702, 5.083742, 9.2738], [5.8702, 6.778323, 11.59225], [4.40265, 7.625613, 0.0], [4.40265, 9.320194, 2.31845], [4.40265, 7.625613, 4.6369], [4.40265, 9.320194, 6.95535], [4.40265, 7.625613, 9.2738], [4.40265, 9.320194, 11.59225]]}, "relaxed_by_dft_angstrom": {"symbols": ["Ti", "Ti", "Ti", "Ti", "Ti", "Ti", "Ti", "Ti", "Ti", "Ti", "Ti", "Ti", "Ti", "Ti", "Ti", "Ti", "Ti", "Ti", "Ti", "Ti", "Ti", "Ti", "Ti", "Ti", "Ti", "Ti", "Ti", "Ti", "Ti", "Ti", "Ti", "Ti", "Ti", "Ti", "Ti", "Ti", "Ti", "Ti", "Ti", "Ti", "Ti", "Ti", "Ti", "Ti", "Ti", "Ti", "Ti", "Ti", "Ti", "Ti", "Ti", "Ti", "Ti", "Ti", "Ti", "Ti", "Ti", "Ti", "Ti", "Ti", "Ti", "Ti", "Ti", "Ti", "Ti", "Ti", "Ti", "Ti", "Ti", "Ti", "Ti", "Ti", "Ti", "Ti", "Ti", "Ti", "Ti", "Ti", "Ti", "Ti", "Ti", "Ti", "Ti", "Ti", "Ti", "Ti", "Ti", "Ti", "Ti", "Ti", "Ti", "Ti", "Ti", "Ti", "Ti", "Ti"], "cell": [[11.7404, 0.0, 0.0], [-5.8702, 10.167485, 0.0], [0.0, 0.0, 13.9107]], "positions": [[-0.0, -0.0, -0.0], [0.0, 1.694581, 2.31845], [-0.0, -0.0, 4.6369], [0.0, 1.694581, 6.95535], [-0.0, -0.0, 9.2738], [0.0, 1.694581, 11.59225], [-1.46755, 2.541871, -0.0], [-1.46755, 4.236452, 2.31845], [-1.46755, 2.541871, 4.6369], [-1.46755, 4.236452, 6.95535], [-1.46755, 2.541871, 9.2738], [-1.46755, 4.236452, 11.59225], [-2.9351, 5.083742, -0.0], [-2.9351, 6.778323, 2.31845], [-2.9351, 5.083742, 4.6369], [-2.9351, 6.778323, 6.95535], [-2.9351, 5.083742, 9.2738], [-2.9351, 6.778323, 11.59225], [-4.40265, 7.625613, -0.0], [-4.40265, 9.320194, 2.31845], [-4.40265, 7.625613, 4.6369], [-4.40265, 9.320194, 6.95535], [-4.40265, 7.625613, 9.2738], [-4.40265, 9.320194, 11.59225], [2.9351, -0.0, -0.0], [2.9351, 1.694581, 2.31845], [2.9351, -0.0, 4.6369], [2.9351, 1.694581, 6.95535], [2.9351, -0.0, 9.2738], [2.9351, 1.694581, 11.59225], [1.46755, 2.541871, -0.0], [1.46755, 4.236452, 2.31845], [1.46755, 2.541871, 4.6369], [1.46755, 4.236452, 6.95535], [1.46755, 2.541871, 9.2738], [1.46755, 4.236452, 11.59225], [-0.0, 5.083742, -0.0], [-0.0, 6.778323, 2.31845], [-0.0, 5.083742, 4.6369], [-0.0, 6.778323, 6.95535], [-0.0, 5.083742, 9.2738], [-0.0, 6.778323, 11.59225], [-1.46755, 7.625613, -0.0], [-1.46755, 9.320194, 2.31845], [-1.46755, 7.625613, 4.6369], [-1.46755, 9.320194, 6.95535], [-1.46755, 7.625613, 9.2738], [-1.46755, 9.320194, 11.59225], [5.8702, -0.0, -0.0], [5.8702, 1.694581, 2.31845], [5.8702, -0.0, 4.6369], [5.8702, 1.694581, 6.95535], [5.8702, -0.0, 9.2738], [5.8702, 1.694581, 11.59225], [4.40265, 2.541871, -0.0], [4.40265, 4.236452, 2.31845], [4.40265, 2.541871, 4.6369], [4.40265, 4.236452, 6.95535], [4.40265, 2.541871, 9.2738], [4.40265, 4.236452, 11.59225], [2.9351, 5.083742, -0.0], [2.9351, 6.778323, 2.31845], [2.9351, 5.083742, 4.6369], [2.9351, 6.778323, 6.95535], [2.9351, 5.083742, 9.2738], [2.9351, 6.778323, 11.59225], [1.46755, 7.625613, -0.0], [1.46755, 9.320194, 2.31845], [1.46755, 7.625613, 4.6369], [1.46755, 9.320194, 6.95535], [1.46755, 7.625613, 9.2738], [1.46755, 9.320194, 11.59225], [8.8053, -0.0, -0.0], [8.8053, 1.694581, 2.31845], [8.8053, -0.0, 4.6369], [8.8053, 1.694581, 6.95535], [8.8053, -0.0, 9.2738], [8.8053, 1.694581, 11.59225], [7.33775, 2.541871, -0.0], [7.33775, 4.236452, 2.31845], [7.33775, 2.541871, 4.6369], [7.33775, 4.236452, 6.95535], [7.33775, 2.541871, 9.2738], [7.33775, 4.236452, 11.59225], [5.8702, 5.083742, -0.0], [5.8702, 6.778323, 2.31845], [5.8702, 5.083742, 4.6369], [5.8702, 6.778323, 6.95535], [5.8702, 5.083742, 9.2738], [5.8702, 6.778323, 11.59225], [4.40265, 7.625613, -0.0], [4.40265, 9.320194, 2.31845], [4.40265, 7.625613, 4.6369], [4.40265, 9.320194, 6.95535], [4.40265, 7.625613, 9.2738], [4.40265, 9.320194, 11.59225]]}}, {"cell": "grain with one V", "site": "in place of one Ti, 12 neighbours at 2.85–2.92 Å and the next at 4.12, +1.7 µB", "energy_from_the_grain_eV": 0.0, "dft_version": "0.2.0", "k_mesh": [5, 5, 4], "energy_eV": -240831.51213152983, "stress_GPa": [[0.093, 0.0, -0.0], [0.0, 0.093, -0.0], [-0.0, -0.0, 0.0514]], "total_site_moment_bohr_magnetons": 1.1, "start_made_by": "relaxation in the learned potential PET-MAD", "start_angstrom": {"symbols": ["V", "Ti", "Ti", "Ti", "Ti", "Ti", "Ti", "Ti", "Ti", "Ti", "Ti", "Ti", "Ti", "Ti", "Ti", "Ti", "Ti", "Ti", "Ti", "Ti", "Ti", "Ti", "Ti", "Ti", "Ti", "Ti", "Ti", "Ti", "Ti", "Ti", "Ti", "Ti", "Ti", "Ti", "Ti", "Ti", "Ti", "Ti", "Ti", "Ti", "Ti", "Ti", "Ti", "Ti", "Ti", "Ti", "Ti", "Ti", "Ti", "Ti", "Ti", "Ti", "Ti", "Ti", "Ti", "Ti", "Ti", "Ti", "Ti", "Ti", "Ti", "Ti", "Ti", "Ti", "Ti", "Ti", "Ti", "Ti", "Ti", "Ti", "Ti", "Ti", "Ti", "Ti", "Ti", "Ti", "Ti", "Ti", "Ti", "Ti", "Ti", "Ti", "Ti", "Ti", "Ti", "Ti", "Ti", "Ti", "Ti", "Ti", "Ti", "Ti", "Ti", "Ti", "Ti", "Ti"], "cell": [[11.7404, 0.0, 0.0], [-5.8702, 10.167485, 0.0], [0.0, 0.0, 13.9107]], "positions": [[0.000944, 0.003896, 0.004883], [0.000944, 1.657891, 2.293766], [0.000944, 0.003896, 4.648455], [0.000944, 1.705917, 6.960233], [0.000944, 0.003896, 9.272011], [0.000944, 1.657891, 11.6267], [-1.451466, 2.501612, 0.004883], [-1.461595, 4.235035, 2.316633], [-1.464018, 2.545222, 4.636134], [-1.469669, 4.239324, 6.960233], [-1.464018, 2.545222, 9.284332], [-1.461595, 4.235035, 11.603833], [-2.93844, 5.085165, 0.004883], [-2.936251, 6.789215, 2.316633], [-2.932242, 5.088743, 4.635846], [-2.936574, 6.780079, 6.960233], [-2.932242, 5.088743, 9.28462], [-2.936251, 6.789215, 11.603833], [-4.432376, 7.664699, 0.004883], [-4.436855, 9.344384, 2.293766], [-4.400884, 7.632024, 4.636134], [-4.395263, 9.320371, 6.960233], [-4.400884, 7.632024, 9.284332], [-4.436855, 9.344384, 11.6267], [2.890234, 0.012863, 0.004883], [2.953608, 1.708617, 2.330648], [2.934278, 0.001928, 4.636134], [2.929419, 1.694652, 6.960233], [2.934278, 0.001928, 9.284332], [2.953608, 1.708617, 11.589818], [1.453354, 2.501612, 0.004883], [1.463483, 4.235035, 2.316633], [1.465906, 2.545222, 4.636134], [1.471557, 4.239324, 6.960233], [1.465906, 2.545222, 9.284332], [1.463483, 4.235035, 11.603833], [0.000944, 5.084375, 0.004883], [0.000944, 6.782219, 2.318908], [0.000944, 5.087841, 4.64072], [0.000944, 6.782219, 6.960233], [0.000944, 5.087841, 9.279746], [0.000944, 6.782219, 11.601558], [-1.469433, 7.631142, 0.004883], [-1.473712, 9.322407, 2.316633], [-1.466431, 7.629409, 4.64072], [-1.465962, 9.327255, 6.960233], [-1.466431, 7.629409, 9.279746], [-1.473712, 9.322407, 11.603833], [5.871144, 0.008843, 0.004883], [5.871144, 1.700657, 2.324491], [5.871144, 0.001686, 4.635846], [5.871144, 1.696534, 6.960233], [5.871144, 0.001686, 9.28462], [5.871144, 1.700657, 11.595975], [4.398577, 2.542871, 0.004883], [4.405482, 4.239258, 2.324491], [4.403795, 2.545883, 4.647428], [4.401912, 4.241319, 6.960233], [4.403795, 2.545883, 9.273038], [4.405482, 4.239258, 11.595975], [2.940328, 5.085165, 0.004883], [2.93814, 6.789215, 2.316633], [2.93413, 5.088743, 4.635846], [2.938462, 6.780079, 6.960233], [2.93413, 5.088743, 9.28462], [2.93814, 6.789215, 11.603833], [1.471321, 7.631142, 0.004883], [1.475601, 9.322407, 2.316633], [1.468319, 7.629409, 4.64072], [1.46785, 9.327255, 6.960233], [1.468319, 7.629409, 9.279746], [1.475601, 9.322407, 11.603833], [8.852054, 0.012863, 0.004883], [8.78868, 1.708617, 2.330648], [8.80801, 0.001928, 4.636134], [8.81287, 1.694652, 6.960233], [8.80801, 0.001928, 9.284332], [8.78868, 1.708617, 11.589818], [7.343711, 2.542871, 0.004883], [7.336806, 4.239258, 2.324491], [7.338493, 2.545883, 4.647428], [7.340376, 4.241319, 6.960233], [7.338493, 2.545883, 9.273038], [7.336806, 4.239258, 11.595975], [5.871144, 5.093432, 0.004883], [5.871144, 6.761939, 2.330648], [5.871144, 5.087406, 4.647428], [5.871144, 6.78987, 6.960233], [5.871144, 5.087406, 9.273038], [5.871144, 6.761939, 11.589818], [4.434264, 7.664699, 0.004883], [4.438743, 9.344384, 2.293766], [4.402772, 7.632024, 4.636134], [4.397151, 9.320371, 6.960233], [4.402772, 7.632024, 9.284332], [4.438743, 9.344384, 11.6267]]}, "relaxed_by_dft_angstrom": {"symbols": ["V", "Ti", "Ti", "Ti", "Ti", "Ti", "Ti", "Ti", "Ti", "Ti", "Ti", "Ti", "Ti", "Ti", "Ti", "Ti", "Ti", "Ti", "Ti", "Ti", "Ti", "Ti", "Ti", "Ti", "Ti", "Ti", "Ti", "Ti", "Ti", "Ti", "Ti", "Ti", "Ti", "Ti", "Ti", "Ti", "Ti", "Ti", "Ti", "Ti", "Ti", "Ti", "Ti", "Ti", "Ti", "Ti", "Ti", "Ti", "Ti", "Ti", "Ti", "Ti", "Ti", "Ti", "Ti", "Ti", "Ti", "Ti", "Ti", "Ti", "Ti", "Ti", "Ti", "Ti", "Ti", "Ti", "Ti", "Ti", "Ti", "Ti", "Ti", "Ti", "Ti", "Ti", "Ti", "Ti", "Ti", "Ti", "Ti", "Ti", "Ti", "Ti", "Ti", "Ti", "Ti", "Ti", "Ti", "Ti", "Ti", "Ti", "Ti", "Ti", "Ti", "Ti", "Ti", "Ti"], "cell": [[11.7404, 0.0, 0.0], [-5.8702, 10.167485, 0.0], [0.0, 0.0, 13.9107]], "positions": [[0.000944, 0.003896, 0.004883], [0.000944, 1.673868, 2.309961], [0.000944, 0.003896, 4.639503], [0.000944, 1.708908, 6.960233], [0.000944, 0.003896, 9.280963], [0.000944, 1.673868, 11.610505], [-1.471769, 2.524476, 0.004883], [-1.461298, 4.236615, 2.314879], [-1.463048, 2.546919, 4.637276], [-1.470076, 4.240045, 6.960233], [-1.463048, 2.546919, 9.28319], [-1.461298, 4.236615, 11.605587], [-2.936963, 5.086018, 0.004883], [-2.934735, 6.788683, 2.314879], [-2.934569, 5.0874, 4.634125], [-2.936154, 6.779366, 6.960233], [-2.934569, 5.0874, 9.286341], [-2.934735, 6.788683, 11.605587], [-4.422726, 7.635684, 0.004883], [-4.423018, 9.336395, 2.309961], [-4.39893, 7.632016, 4.637276], [-4.392672, 9.318875, 6.960233], [-4.39893, 7.632016, 9.28319], [-4.423018, 9.336395, 11.610505], [2.920187, 0.019013, 0.004883], [2.948849, 1.70587, 2.329033], [2.935262, 0.000239, 4.637276], [2.928138, 1.693912, 6.960233], [2.935262, 0.000239, 9.28319], [2.948849, 1.70587, 11.591433], [1.473657, 2.524476, 0.004883], [1.463186, 4.236615, 2.314879], [1.464936, 2.546919, 4.637276], [1.471964, 4.240045, 6.960233], [1.464936, 2.546919, 9.28319], [1.463186, 4.236615, 11.605587], [0.000944, 5.077126, 0.004883], [0.000944, 6.782219, 2.31861], [0.000944, 5.090496, 4.642648], [0.000944, 6.782219, 6.960233], [0.000944, 5.090496, 9.277818], [0.000944, 6.782219, 11.601856], [-1.47571, 7.634766, 0.004883], [-1.472493, 9.32136, 2.314879], [-1.464131, 7.628081, 4.642648], [-1.465134, 9.327247, 6.960233], [-1.464131, 7.628081, 9.277818], [-1.472493, 9.32136, 11.605587], [5.871144, 0.007138, 0.004883], [5.871144, 1.701708, 2.324617], [5.871144, 0.004373, 4.634125], [5.871144, 1.694596, 6.960233], [5.871144, 0.004373, 9.286341], [5.871144, 1.701708, 11.595849], [4.401273, 2.544428, 0.004883], [4.406392, 4.238733, 2.324617], [4.405443, 2.546835, 4.646926], [4.400233, 4.242289, 6.960233], [4.405443, 2.546835, 9.27354], [4.406392, 4.238733, 11.595849], [2.938851, 5.086018, 0.004883], [2.936623, 6.788683, 2.314879], [2.936457, 5.0874, 4.634125], [2.938042, 6.779366, 6.960233], [2.936457, 5.0874, 9.286341], [2.936623, 6.788683, 11.605587], [1.477599, 7.634766, 0.004883], [1.474381, 9.32136, 2.314879], [1.466019, 7.628081, 4.642648], [1.467022, 9.327247, 6.960233], [1.466019, 7.628081, 9.277818], [1.474381, 9.32136, 11.605587], [8.822102, 0.019013, 0.004883], [8.79344, 1.70587, 2.329033], [8.807026, 0.000239, 4.637276], [8.81415, 1.693912, 6.960233], [8.807026, 0.000239, 9.28319], [8.79344, 1.70587, 11.591433], [7.341015, 2.544428, 0.004883], [7.335896, 4.238733, 2.324617], [7.336845, 2.546835, 4.646926], [7.342055, 4.242289, 6.960233], [7.336845, 2.546835, 9.27354], [7.335896, 4.238733, 11.595849], [5.871144, 5.090318, 0.004883], [5.871144, 6.767434, 2.329033], [5.871144, 5.085503, 4.646926], [5.871144, 6.791349, 6.960233], [5.871144, 5.085503, 9.27354], [5.871144, 6.767434, 11.591433], [4.424615, 7.635684, 0.004883], [4.424906, 9.336395, 2.309961], [4.400818, 7.632016, 4.637276], [4.39456, 9.318875, 6.960233], [4.400818, 7.632016, 9.28319], [4.424906, 9.336395, 11.610505]]}}, {"cell": "close-packed stack, pure, with no fault", "k_mesh": [15, 15, 6], "energy_eV": -60104.81700104462, "stress_GPa": [[-0.0911, -0.0, 0.0], [-0.0, -0.0911, 0.0], [0.0, 0.0, -0.0926]], "total_site_moment_bohr_magnetons": 0.0, "start_made_by": "the ideal lattice", "start_angstrom": {"symbols": ["Ti", "Ti", "Ti", "Ti", "Ti", "Ti", "Ti", "Ti", "Ti", "Ti", "Ti", "Ti", "Ti", "Ti", "Ti", "Ti", "Ti", "Ti", "Ti", "Ti", "Ti", "Ti", "Ti", "Ti"], "cell": [[5.87, 0.0, 0.0], [2.935, 5.083569, 0.0], [0.0, 0.0, 13.911]], "positions": [[0.0, 0.0, 0.0], [7.3375, 4.236308, 2.3185], [1.4675, 2.541785, 0.0], [5.87, 1.694523, 2.3185], [2.935, 0.0, 0.0], [4.4025, 4.236308, 2.3185], [4.4025, 2.541785, 0.0], [2.935, 1.694523, 2.3185], [0.0, 0.0, 4.637], [7.3375, 4.236308, 6.9555], [1.4675, 2.541785, 4.637], [5.87, 1.694523, 6.9555], [2.935, 0.0, 4.637], [4.4025, 4.236308, 6.9555], [4.4025, 2.541785, 4.637], [2.935, 1.694523, 6.9555], [0.0, 0.0, 9.274], [7.3375, 4.236308, 11.5925], [1.4675, 2.541785, 9.274], [5.87, 1.694523, 11.5925], [2.935, 0.0, 9.274], [4.4025, 4.236308, 11.5925], [4.4025, 2.541785, 9.274], [2.935, 1.694523, 11.5925]]}, "relaxed_by_dft_angstrom": {"symbols": ["Ti", "Ti", "Ti", "Ti", "Ti", "Ti", "Ti", "Ti", "Ti", "Ti", "Ti", "Ti", "Ti", "Ti", "Ti", "Ti", "Ti", "Ti", "Ti", "Ti", "Ti", "Ti", "Ti", "Ti"], "cell": [[5.87, 0.0, 0.0], [2.935, 5.083569, 0.0], [0.0, 0.0, 13.911]], "positions": [[-0.0, 0.0, 0.0], [7.3375, 4.236308, 2.3185], [1.4675, 2.541785, 0.0], [5.87, 1.694523, 2.3185], [2.935, 0.0, 0.0], [4.4025, 4.236308, 2.3185], [4.4025, 2.541785, 0.0], [2.935, 1.694523, 2.3185], [-0.0, 0.0, 4.637], [7.3375, 4.236308, 6.9555], [1.4675, 2.541785, 4.637], [5.87, 1.694523, 6.9555], [2.935, 0.0, 4.637], [4.4025, 4.236308, 6.9555], [4.4025, 2.541785, 4.637], [2.935, 1.694523, 6.9555], [-0.0, 0.0, 9.274], [7.3375, 4.236308, 11.5925], [1.4675, 2.541785, 9.274], [5.87, 1.694523, 11.5925], [2.935, 0.0, 9.274], [4.4025, 4.236308, 11.5925], [4.4025, 2.541785, 9.274], [2.935, 1.694523, 11.5925]]}}, {"cell": "close-packed stack, pure, with a fault", "k_mesh": [15, 15, 6], "energy_eV": -60104.166062664975, "stress_GPa": [[0.0061, 0.0, -0.0003], [0.0, 0.0061, 0.0002], [-0.0003, 0.0002, -1.2946]], "total_site_moment_bohr_magnetons": 0.0, "start_made_by": "the ideal lattice", "start_angstrom": {"symbols": ["Ti", "Ti", "Ti", "Ti", "Ti", "Ti", "Ti", "Ti", "Ti", "Ti", "Ti", "Ti", "Ti", "Ti", "Ti", "Ti", "Ti", "Ti", "Ti", "Ti", "Ti", "Ti", "Ti", "Ti"], "cell": [[5.87, 0.0, 0.0], [2.935, 5.083569, 0.0], [-1.4675, 0.847262, 13.911]], "positions": [[0.0, 0.0, 0.0], [7.3375, 4.236308, 2.3185], [1.4675, 2.541785, 0.0], [5.87, 1.694523, 2.3185], [2.935, 0.0, 0.0], [4.4025, 4.236308, 2.3185], [4.4025, 2.541785, 0.0], [2.935, 1.694523, 2.3185], [2.935, 5.083569, 4.637], [1.4675, 4.236308, 6.9555], [1.4675, 2.541785, 4.637], [-0.0, 1.694523, 6.9555], [5.87, 5.083569, 4.637], [4.4025, 4.236308, 6.9555], [4.4025, 2.541785, 4.637], [2.935, 1.694523, 6.9555], [2.935, 5.083569, 9.274], [1.4675, 4.236308, 11.5925], [1.4675, 2.541785, 9.274], [-0.0, 1.694523, 11.5925], [5.87, 5.083569, 9.274], [4.4025, 4.236308, 11.5925], [4.4025, 2.541785, 9.274], [2.935, 1.694523, 11.5925]]}, "relaxed_by_dft_angstrom": {"symbols": ["Ti", "Ti", "Ti", "Ti", "Ti", "Ti", "Ti", "Ti", "Ti", "Ti", "Ti", "Ti", "Ti", "Ti", "Ti", "Ti", "Ti", "Ti", "Ti", "Ti", "Ti", "Ti", "Ti", "Ti"], "cell": [[5.87, 0.0, 0.0], [2.935, 5.083569, 0.0], [-1.4675, 0.847262, 13.911]], "positions": [[0.000113, -6.5e-05, 0.008602], [7.337815, 4.236126, 2.331054], [1.467613, 2.541719, 0.008602], [5.870315, 1.694342, 2.331054], [2.935113, -6.5e-05, 0.008602], [4.402815, 4.236126, 2.331054], [4.402613, 2.541719, 0.008602], [2.935315, 1.694342, 2.331054], [2.935317, 5.083386, 4.650367], [1.467183, 4.236491, 6.942133], [1.467817, 2.541601, 4.650367], [-0.000317, 1.694707, 6.942133], [5.870317, 5.083386, 4.650367], [4.402183, 4.236491, 6.942133], [4.402817, 2.541601, 4.650367], [2.934683, 1.694707, 6.942133], [2.934685, 5.083751, 9.261446], [1.467387, 4.236373, 11.583898], [1.467185, 2.541966, 9.261446], [-0.000113, 1.694589, 11.583898], [5.869685, 5.083751, 9.261446], [4.402387, 4.236373, 11.583898], [4.402185, 2.541966, 9.261446], [2.934887, 1.694589, 11.583898]]}}, {"cell": "close-packed stack, one V, with no fault", "dft_version": "0.2.0", "k_mesh": [15, 15, 6], "energy_eV": -60517.03751448255, "stress_GPa": [[0.0953, -0.0, 0.0], [-0.0, 0.0953, 0.0], [0.0, 0.0, -0.2512]], "total_site_moment_bohr_magnetons": 1.05, "start_made_by": "the ideal lattice", "start_angstrom": {"symbols": ["V", "Ti", "Ti", "Ti", "Ti", "Ti", "Ti", "Ti", "Ti", "Ti", "Ti", "Ti", "Ti", "Ti", "Ti", "Ti", "Ti", "Ti", "Ti", "Ti", "Ti", "Ti", "Ti", "Ti"], "cell": [[5.86, 0.0, 0.0], [2.93, 5.074909, 0.0], [0.0, 0.0, 13.884]], "positions": [[0.0, 0.0, 0.0], [7.325, 4.229091, 2.314], [1.465, 2.537454, 0.0], [5.86, 1.691636, 2.314], [2.93, 0.0, 0.0], [4.395, 4.229091, 2.314], [4.395, 2.537454, 0.0], [2.93, 1.691636, 2.314], [0.0, 0.0, 4.628], [7.325, 4.229091, 6.942], [1.465, 2.537454, 4.628], [5.86, 1.691636, 6.942], [2.93, 0.0, 4.628], [4.395, 4.229091, 6.942], [4.395, 2.537454, 4.628], [2.93, 1.691636, 6.942], [0.0, 0.0, 9.256], [7.325, 4.229091, 11.57], [1.465, 2.537454, 9.256], [5.86, 1.691636, 11.57], [2.93, 0.0, 9.256], [4.395, 4.229091, 11.57], [4.395, 2.537454, 9.256], [2.93, 1.691636, 11.57]]}, "relaxed_by_dft_angstrom": {"symbols": ["V", "Ti", "Ti", "Ti", "Ti", "Ti", "Ti", "Ti", "Ti", "Ti", "Ti", "Ti", "Ti", "Ti", "Ti", "Ti", "Ti", "Ti", "Ti", "Ti", "Ti", "Ti", "Ti", "Ti"], "cell": [[5.86, 0.0, 0.0], [2.93, 5.074909, 0.0], [0.0, 0.0, 13.884]], "positions": [[-0.0, -0.0, -0.0], [7.334713, 4.234699, 2.289936], [1.484027, 2.526469, -0.0], [5.86, 1.68042, 2.289936], [2.93, 0.021971, 0.0], [4.385287, 4.234699, 2.289936], [4.375973, 2.526469, 0.0], [2.93, 1.691636, 2.33355], [-0.0, -0.0, 4.604614], [7.326762, 4.230108, 6.942], [1.460003, 2.54034, 4.624937], [5.86, 1.689601, 6.942], [2.93, -0.005771, 4.624937], [4.393238, 4.230108, 6.942], [4.399997, 2.54034, 4.624937], [2.93, 1.691636, 6.942], [-0.0, -0.0, 9.279386], [7.334713, 4.234699, 11.594064], [1.460003, 2.54034, 9.259063], [5.86, 1.68042, 11.594064], [2.93, -0.005771, 9.259063], [4.385287, 4.234699, 11.594064], [4.399997, 2.54034, 9.259063], [2.93, 1.691636, 11.55045]]}}, {"cell": "close-packed stack, one V in layer 1 from a fault", "dft_version": "0.2.0", "k_mesh": [15, 15, 6], "energy_eV": -60516.5907902755, "stress_GPa": [[0.0037, 0.0009, 0.0025], [0.0009, 0.0047, -0.0014], [0.0025, -0.0014, -1.5176]], "total_site_moment_bohr_magnetons": -0.16, "start_made_by": "the ideal lattice", "start_angstrom": {"symbols": ["V", "Ti", "Ti", "Ti", "Ti", "Ti", "Ti", "Ti", "Ti", "Ti", "Ti", "Ti", "Ti", "Ti", "Ti", "Ti", "Ti", "Ti", "Ti", "Ti", "Ti", "Ti", "Ti", "Ti"], "cell": [[5.86, 0.0, 0.0], [2.93, 5.074909, 0.0], [-1.465, 0.845818, 13.884]], "positions": [[0.0, 0.0, 0.0], [7.325, 4.229091, 2.314], [1.465, 2.537454, 0.0], [5.86, 1.691636, 2.314], [2.93, 0.0, 0.0], [4.395, 4.229091, 2.314], [4.395, 2.537454, 0.0], [2.93, 1.691636, 2.314], [2.93, 5.074909, 4.628], [1.465, 4.229091, 6.942], [1.465, 2.537454, 4.628], [-0.0, 1.691636, 6.942], [5.86, 5.074909, 4.628], [4.395, 4.229091, 6.942], [4.395, 2.537454, 4.628], [2.93, 1.691636, 6.942], [2.93, 5.074909, 9.256], [1.465, 4.229091, 11.57], [1.465, 2.537454, 9.256], [-0.0, 1.691636, 11.57], [5.86, 5.074909, 9.256], [4.395, 4.229091, 11.57], [4.395, 2.537454, 9.256], [2.93, 1.691636, 11.57]]}, "relaxed_by_dft_angstrom": {"symbols": ["V", "Ti", "Ti", "Ti", "Ti", "Ti", "Ti", "Ti", "Ti", "Ti", "Ti", "Ti", "Ti", "Ti", "Ti", "Ti", "Ti", "Ti", "Ti", "Ti", "Ti", "Ti", "Ti", "Ti"], "cell": [[5.86, 0.0, 0.0], [2.93, 5.074909, 0.0], [-1.465, 0.845818, 13.884]], "positions": [[-0.000437, 0.000252, 0.00543], [7.333499, 4.234139, 2.318741], [1.466971, 2.536316, 0.009458], [5.859878, 1.681752, 2.318741], [2.929568, 0.002883, 0.009085], [4.385872, 4.23436, 2.318239], [4.392287, 2.536387, 0.009085], [2.929703, 1.691807, 2.335206], [2.92968, 5.075093, 4.614596], [1.465533, 4.228532, 6.92929], [1.462336, 2.538992, 4.636943], [0.00075, 1.691454, 6.92929], [5.859458, 5.072304, 4.634144], [4.394839, 4.229184, 6.927618], [4.396985, 2.539227, 4.634144], [2.929913, 1.691687, 6.932422], [2.927404, 5.076408, 9.245431], [1.465948, 4.229916, 11.570306], [1.465686, 2.537058, 9.263662], [-0.000241, 1.690403, 11.570306], [5.863467, 5.076493, 9.250821], [4.39443, 4.22942, 11.553801], [4.395361, 2.533659, 9.250821], [2.93111, 1.690995, 11.57242]]}}, {"cell": "close-packed stack, one V in layer 2 from a fault", "dft_version": "0.2.0", "k_mesh": [15, 15, 6], "energy_eV": -60516.485405658656, "stress_GPa": [[0.2342, 0.0085, 0.0002], [0.0085, 0.2441, -0.0001], [0.0002, -0.0001, -1.6142]], "total_site_moment_bohr_magnetons": 0.88, "start_made_by": "the ideal lattice", "start_angstrom": {"symbols": ["Ti", "V", "Ti", "Ti", "Ti", "Ti", "Ti", "Ti", "Ti", "Ti", "Ti", "Ti", "Ti", "Ti", "Ti", "Ti", "Ti", "Ti", "Ti", "Ti", "Ti", "Ti", "Ti", "Ti"], "cell": [[5.86, 0.0, 0.0], [2.93, 5.074909, 0.0], [-1.465, 0.845818, 13.884]], "positions": [[0.0, 0.0, 0.0], [7.325, 4.229091, 2.314], [1.465, 2.537454, 0.0], [5.86, 1.691636, 2.314], [2.93, 0.0, 0.0], [4.395, 4.229091, 2.314], [4.395, 2.537454, 0.0], [2.93, 1.691636, 2.314], [2.93, 5.074909, 4.628], [1.465, 4.229091, 6.942], [1.465, 2.537454, 4.628], [-0.0, 1.691636, 6.942], [5.86, 5.074909, 4.628], [4.395, 4.229091, 6.942], [4.395, 2.537454, 4.628], [2.93, 1.691636, 6.942], [2.93, 5.074909, 9.256], [1.465, 4.229091, 11.57], [1.465, 2.537454, 9.256], [-0.0, 1.691636, 11.57], [5.86, 5.074909, 9.256], [4.395, 4.229091, 11.57], [4.395, 2.537454, 9.256], [2.93, 1.691636, 11.57]]}, "relaxed_by_dft_angstrom": {"symbols": ["Ti", "V", "Ti", "Ti", "Ti", "Ti", "Ti", "Ti", "Ti", "Ti", "Ti", "Ti", "Ti", "Ti", "Ti", "Ti", "Ti", "Ti", "Ti", "Ti", "Ti", "Ti", "Ti", "Ti"], "cell": [[5.86, 0.0, 0.0], [2.93, 5.074909, 0.0], [-1.465, 0.845818, 13.884]], "positions": [[-0.002771, -0.00169, 0.02629], [7.323661, 4.229864, 2.332719], [1.465078, 2.540699, 0.02629], [5.841825, 1.70213, 2.326281], [2.933205, -0.00185, 0.027935], [4.393757, 4.209535, 2.325609], [4.394903, 2.53751, -0.022683], [2.946314, 1.70249, 2.325609], [2.922233, 5.071205, 4.623674], [1.466058, 4.22848, 6.907354], [1.464324, 2.546032, 4.623674], [0.003311, 1.689725, 6.9329], [5.866661, 5.071063, 4.622377], [4.394405, 4.231969, 6.927743], [4.394705, 2.537625, 4.655695], [2.92721, 1.690712, 6.927743], [2.930889, 5.076698, 9.244926], [1.458685, 4.232736, 11.556837], [1.463895, 2.535789, 9.244926], [0.000374, 1.69142, 11.591036], [5.860864, 5.07441, 9.237556], [4.401977, 4.232606, 11.562982], [4.397993, 2.535727, 9.249545], [2.930444, 1.683836, 11.562982]]}}, {"cell": "close-packed stack, one V in layer 3 from a fault", "dft_version": "0.2.0", "k_mesh": [15, 15, 6], "energy_eV": -60516.41863585391, "stress_GPa": [[0.226, 0.0011, 0.004], [0.0011, 0.2273, -0.0023], [0.004, -0.0023, -1.4781]], "total_site_moment_bohr_magnetons": 0.88, "start_made_by": "the ideal lattice", "start_angstrom": {"symbols": ["Ti", "Ti", "Ti", "Ti", "Ti", "Ti", "Ti", "Ti", "V", "Ti", "Ti", "Ti", "Ti", "Ti", "Ti", "Ti", "Ti", "Ti", "Ti", "Ti", "Ti", "Ti", "Ti", "Ti"], "cell": [[5.86, 0.0, 0.0], [2.93, 5.074909, 0.0], [-1.465, 0.845818, 13.884]], "positions": [[0.0, 0.0, 0.0], [7.325, 4.229091, 2.314], [1.465, 2.537454, 0.0], [5.86, 1.691636, 2.314], [2.93, 0.0, 0.0], [4.395, 4.229091, 2.314], [4.395, 2.537454, 0.0], [2.93, 1.691636, 2.314], [2.93, 5.074909, 4.628], [1.465, 4.229091, 6.942], [1.465, 2.537454, 4.628], [-0.0, 1.691636, 6.942], [5.86, 5.074909, 4.628], [4.395, 4.229091, 6.942], [4.395, 2.537454, 4.628], [2.93, 1.691636, 6.942], [2.93, 5.074909, 9.256], [1.465, 4.229091, 11.57], [1.465, 2.537454, 9.256], [-0.0, 1.691636, 11.57], [5.86, 5.074909, 9.256], [4.395, 4.229091, 11.57], [4.395, 2.537454, 9.256], [2.93, 1.691636, 11.57]]}, "relaxed_by_dft_angstrom": {"symbols": ["Ti", "Ti", "Ti", "Ti", "Ti", "Ti", "Ti", "Ti", "V", "Ti", "Ti", "Ti", "Ti", "Ti", "Ti", "Ti", "Ti", "Ti", "Ti", "Ti", "Ti", "Ti", "Ti", "Ti"], "cell": [[5.86, 0.0, 0.0], [2.93, 5.074909, 0.0], [-1.465, 0.845818, 13.884]], "positions": [[-0.00036, 0.000208, 0.039831], [7.334562, 4.234631, 2.351207], [1.45834, 2.541299, 0.006666], [5.859984, 1.680585, 2.351207], [2.93017, -0.006942, 0.006759], [4.38574, 4.234437, 2.350613], [4.401097, 2.540778, 0.006759], [2.929742, 1.691785, 2.308888], [2.929975, 5.074924, 4.638847], [1.475335, 4.2344, 6.906641], [1.482241, 2.527501, 4.638563], [0.000569, 1.680031, 6.906641], [5.860003, 5.09482, 4.638447], [4.385156, 4.234774, 6.906137], [4.377758, 2.527496, 4.638447], [2.930227, 1.691505, 6.946149], [2.929425, 5.075241, 9.219858], [1.463637, 4.229513, 11.562996], [1.461738, 2.539338, 9.244916], [-0.001048, 1.692605, 11.562996], [5.861448, 5.070921, 9.242342], [4.394847, 4.229179, 11.555208], [4.399177, 2.538194, 9.242342], [2.930237, 1.691499, 11.567541]]}}], "run_times": ["r²SCAN lattice constants in the DFT code (2 atoms): 86 s on 16 vCPUs (Intel Xeon).", "r²SCAN equation of state in the DFT code (2 atoms): 23 s on 16 vCPUs (Intel Xeon).", "vibrations with the learned potential PET-MAD (96 atoms): 45 s on 16 vCPUs (AMD EPYC).", "search for sites, and vibrations, with the learned potential PET-MAD (96 atoms): 84 s on 16 vCPUs (AMD EPYC).", "r²SCAN relaxation, 3 runs (24 to 96 atoms): 23 to 492 s each on 16 vCPUs (AMD EPYC, Intel Xeon).", "r²SCAN relaxation, 5 runs (24 to 96 atoms): 325 to 622 s each on 60 vCPUs (AMD EPYC).", "search for states of lower symmetry with the learned potential PET-MAD (24 atoms): 34 s on 16 vCPUs (AMD EPYC)."]}